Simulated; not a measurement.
{"formula": "NbCo", "space_group": "Pnma", "property": "magnetocrystalline anisotropy and orbital moments", "method": {"name": "r²SCAN with spin–orbit coupling, in the projected form, by second variation, summed by tetrahedra, without the spins' canting", "program": "dft", "known_error": "On 20 ferromagnetic metals in our tests, given their measured structures and orders, it had the measured easy direction for 16 and the anisotropy constant within a factor of two for 10, but another order can reverse its sign. r²SCAN has no unique form for spins that can tilt. On 60 random magnets with small cells, in the DFT code but with smearing, older PAW data and coarser k-meshes, the spin–orbit part in its multicollinear form, which we trust less, differed from the projected form's by a median of 21%, and had the other sign for 6."}, "notes": ["These values belong to the calculated collinear order, which may well not be the real one, and another order would have others.", "In the calculated order, spins are opposed in all of the Co–Co pairs at 2.64 Å and in none at 2.89 Å. The real crystal's pattern can be another.", "The anisotropy is for 0 K, and includes the dipolar energy. We haven't tested the orbital moments against measurements.", "The remaining notes are on the crystal's structure and ground state.", "r²SCAN puts the magnetic metals Cr, Fe and Co too low in energy beside many of their compounds, so one that has been made can seem unstable, most of all where that element is among its competing phases.", "r²SCAN can give a metal moments that are too large, or that the real one lacks, and can choose the wrong order."], "structure": {"cell": {"a": 5.354, "b": 4.16, "c": 5.15}, "sites": [["Nb", "4c", 0.1613, 0.25, 0.1274], ["Co", "4c", 0.0637, 0.25, 0.643]], "relaxed_in": "r²SCAN", "starting_structure": "a calculated one from the Alexandria database"}, "values": {"anisotropy_constant_MJ_per_m3": 0.62, "anisotropy_energy_meV_per_magnetic_atom": 0.11, "easy_axis": "b", "hard_axis": "c", "direction_is_clear_of_the_k_point_error": true, "orbital_moments_μB": {"spins along b": {"Nb": 0.009, "Co": 0.053}, "spins along a": {"Nb": -0.002, "Co": 0.045}}}, "ground_state": {"method": "r²SCAN", "program": "dft", "energy_above_hull_meV_per_atom": 70, "magnetic_order": "antiferromagnetic"}, "notes_on_the_results": {"notes": ["Spin–orbit coupling is added to the collinear state by second variation. In r²SCAN the spin moments within atomic spheres are Nb ±0.04, Co ±1.16 μB.", "The easiest direction is b. Spins along a cost 0.110 meV per magnetic atom more, and along c, the hardest, 0.152. The barrier between the first two is K = 0.62 MJ/m³, to within about 0.05 from the k-points and how they are summed.", "In meV per magnetic atom, the energy along a less that along b is made of +0.118 from spin–orbit coupling in second variation with smearing, +0.004 from removing the smearing and −0.011 from the dipolar fields between the atoms (without a sample's shape). Half the change in each element's spin–orbit energy is Nb +0.081, Co +0.036. That splits what two elements cause together equally between them, and would add up to the first part if second order were exact.", "Orbital moments are means over a site's atoms, projected on orthogonalised (Löwdin) atomic orbitals, in second variation, and positive where parallel to the atom's spin.", "The dipolar part is summed over the spin density of the run without spin–orbit coupling. It leaves out each atom's field on itself, taking an atom to be all the points that lie nearest to it.", "In its projected form, r²SCAN sees the spin density only along the direction that is being tested, so a tilt of the spins away from that direction has no exchange field. Symmetry lets the spins cant when they lie along some of these directions. The projected form leaves out the energy of that canting, which can exceed the whole anisotropy, and reverse its sign.", "The finest k-mesh has 3,528 points. The directions' energies are summed on it by tetrahedra, which have no smearing but converge more slowly with the k-mesh. The density, the spin and orbital moments and the elements' shares have a Gaussian smearing of 0.1 eV. The PAW data and the cutoff, of 561 eV, are the defaults of the DFT code.", "The remaining notes are on the crystal's structure and ground state.", "The crystal lies 70 meV per atom above another structure of this formula, one built by analogy with a form of NbRh, in space group Pm-3m."]}, "run_times": {"this_property": ["r²SCAN single point (8 atoms, 441 k-points, spin-polarised): 35 s on 4 vCPUs (Intel Xeon).", "NumPy and SciPy, dipolar sum over the spin density: 3 s on 4 vCPUs (Intel Xeon).", "r²SCAN single point with force-theorem magnetic anisotropy, continued from the converged state (8 atoms, 441 k-points, 3,528-point k-mesh for the non-self-consistent bands, spin-polarised): 5.2 min on 4 vCPUs (Intel Xeon).", "Together these used 23 vCPU-minutes."]}}